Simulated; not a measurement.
{"material": "amorphous Ta₀.₈Dy₀.₂O₁.₉₇N₀.₂₂ on 4H-SiC", "family": "amorphous insulators on GaN and silicon carbide", "design": {"channel": "4H-SiC", "host": "Ta", "guest": "Dy", "share": 0.2, "nitrogen": 0.1}, "what": "one periodic stack of amorphous Ta₀.₈Dy₀.₂O₁.₉₇N₀.₂₂ and 4H-SiC(0001), with two interfaces", "formula": "Dy6Ta24C120H24N8O69Si120", "method": "Quenched from the melt with the learned potential PET-MAD, and partly relaxed in r²SCAN (our DFT code) with the channel's inner planes held. The barriers use this stack's line-up, HSE06 edges for the channel, and dielectric-dependent PBE0 edges for the vibrating glass. The channel is two mirrored halves, whose backs are capped with hydrogen and face each other across a gap.", "check_against_measurements": {"summary": "Barriers for holes were compared with 18 photoemission values from three groups, mostly of simple oxides on GaN. A change of insulator within one group's values was 0.63 eV off, against 1.03 eV for predicting no change, but among the metal oxides alone it was hardly better than predicting no change. Barriers for electrons failed the same check (1.6 eV off, no better than no change), and oxynitrides, the interface's own dipole and the other properties are unchecked.", "properties": {"barrier for holes": {"bar": "missed, with an error in a change of 0.63 eV, where 0.5 was allowed and predicting no change gives 1.03", "least_change_taken_as_resolved": "0.65 eV"}}, "failed": {"barrier for electrons": "an error in a change of 1.63 eV, against a bar of 0.50 and 1.60 for predicting no change"}}, "known_limit": "Against 12 measured cases on GaN and SiC, ten of this method's conduction edges were within about 0.8 eV, as often high as low. MgO's was about 3 eV too low, and that of an oxide of Al and Ti 1.5 eV too high. So a change in the barrier for electrons between insulators was no better than predicting none. Where our DFT code holds a lanthanide's 4f shell in the core, it uses pslibrary's PAW files with an added f projector. That projector was set by agreement with VASP, so a repeat in VASP isn't wholly independent.", "caveats": ["The learned potential treated Dy as Y. DFT has Dy with its 4f shell in the core, so the edges leave out any 4f levels.", "By our own rule, a cell is partly crystallised if its cations' strongest Bragg peak is over half a perfect crystal's. Glassy ones have 0.15 to 0.4 of it, and some lie between.", "The hybrid's gaps of these glasses can miss those of real films by about 2 eV either way. Silica's is 9.9 eV against a measured 8.9 (Afanas'ev and Stesmans, 2000), and MgO's barriers on GaN are 2.3 eV for holes and 0.1 for electrons, against a measured 1.2 and 2.8 (Supardan and colleagues, 2019)."], "quench_ps": 13.8, "partly_crystallised": false, "strongest_bragg_peak_of_the_cations": 0.333, "barriers_ev": {"electrons": 0.318, "holes": 1.484}, "r2scan_gap_at_one_k_point_ev": 1.946, "largest_force_left_ev_angstrom": 0.099, "structure_from_learned_potential": {"lattice_angstrom": [[9.228, 5.328, 0.0], [-9.228, 5.328, 0.0], [0.0, 0.0, 46.11]], "sites_fractional": [["Si", 0.9999, 0.4979, 0.5945], ["Si", 0.1646, 0.834, 0.5954], ["Si", 0.9994, 0.0007, 0.5931], ["Si", 0.1656, 0.3329, 0.5936], ["Si", 0.3353, 0.6686, 0.594], ["Si", 0.3287, 0.1662, 0.5951], ["Si", 0.5002, 0.4996, 0.5935], ["Si", 0.668, 0.8382, 0.5958], ["Si", 0.5012, 0.0046, 0.5958], ["Si", 0.6681, 0.3386, 0.5968], ["Si", 0.8403, 0.6702, 0.5959], ["Si", 0.8346, 0.1698, 0.5933], ["C", 0.1671, 0.6673, 0.5816], ["C", 0.3328, 0.0008, 0.5819], ["C", 0.1654, 0.1674, 0.5798], ["C", 0.3339, 0.5009, 0.5804], ["C", 0.501, 0.836, 0.5815], ["C", 0.4988, 0.3324, 0.5814], ["C", 0.6695, 0.6697, 0.5825], ["C", 0.8325, 0.0013, 0.5806], ["C", 0.6676, 0.171, 0.5813], ["C", 0.8354, 0.5023, 0.5813], ["C", 0.0006, 0.8349, 0.5803], ["C", 0.0007, 0.3338, 0.5799], ["Si", 0.1666, 0.6669, 0.5402], ["Si", 0.3333, 0.0002, 0.5405], ["Si", 0.1666, 0.1668, 0.5395], ["Si", 0.3333, 0.5, 0.5396], ["Si", 0.5003, 0.834, 0.5402], ["Si", 0.4998, 0.3327, 0.5402], ["Si", 0.6675, 0.6675, 0.5405], ["Si", 0.8328, 1.0, 0.5397], ["Si", 0.6666, 0.1678, 0.5403], ["Si", 0.8335, 0.5003, 0.5403], ["Si", 0.0, 0.8333, 0.5398], ["Si", 0.9999, 0.3332, 0.5394], ["C", 0.1667, 0.5, 0.5262], ["C", 0.3333, 0.8333, 0.5262], ["C", 0.1667, 1.0, 0.5262], ["C", 0.3333, 0.3333, 0.5262], ["C", 0.5, 0.6667, 0.5262], ["C", 0.5, 0.1667, 0.5262], ["C", 0.6667, 0.5, 0.5262], ["C", 0.8333, 0.8333, 0.5262], ["C", 0.6667, 1.0, 0.5262], ["C", 0.8333, 0.3333, 0.5262], ["C", 0.0, 0.6667, 0.5262], ["C", 0.0, 0.1667, 0.5262], ["Si", 0.1667, 0.5, 0.4851], ["Si", 0.3333, 0.8333, 0.4851], ["Si", 0.1667, 1.0, 0.4851], ["Si", 0.3333, 0.3333, 0.4851], ["Si", 0.5, 0.6667, 0.4851], ["Si", 0.5, 0.1667, 0.4851], ["Si", 0.6667, 0.5, 0.4851], ["Si", 0.8333, 0.8333, 0.4851], ["Si", 0.6667, 1.0, 0.4851], ["Si", 0.8333, 0.3333, 0.4851], ["Si", 0.0, 0.6667, 0.4851], ["Si", 0.0, 0.1667, 0.4851], ["C", 0.1667, 0.6667, 0.4714], ["C", 0.3333, 0.0, 0.4714], ["C", 0.1667, 0.1667, 0.4714], ["C", 0.3333, 0.5, 0.4714], ["C", 0.5, 0.8333, 0.4714], ["C", 0.5, 0.3333, 0.4714], ["C", 0.6667, 0.6667, 0.4714], ["C", 0.8333, 0.0, 0.4714], ["C", 0.6667, 0.1667, 0.4714], ["C", 0.8333, 0.5, 0.4714], ["C", 0.0, 0.8333, 0.4714], ["C", 0.0, 0.3333, 0.4714], ["Si", 0.1667, 0.6667, 0.4305], ["Si", 0.3333, 0.0, 0.4305], ["Si", 0.1667, 0.1667, 0.4305], ["Si", 0.3333, 0.5, 0.4305], ["Si", 0.5, 0.8333, 0.4305], ["Si", 0.5, 0.3333, 0.4305], ["Si", 0.6667, 0.6667, 0.4305], ["Si", 0.8333, 0.0, 0.4305], ["Si", 0.6667, 0.1667, 0.4305], ["Si", 0.8333, 0.5, 0.4305], ["Si", 0.0, 0.8333, 0.4305], ["Si", 0.0, 0.3333, 0.4305], ["C", 1.0, 0.5, 0.417], ["C", 0.1667, 0.8333, 0.417], ["C", 0.0, 0.0, 0.417], ["C", 0.1667, 0.3333, 0.417], ["C", 0.3333, 0.6667, 0.417], ["C", 0.3333, 0.1667, 0.417], ["C", 0.5, 0.5, 0.417], ["C", 0.6667, 0.8333, 0.417], ["C", 0.5, 1.0, 0.417], ["C", 0.6667, 0.3333, 0.417], ["C", 0.8333, 0.6667, 0.417], ["C", 0.8333, 0.1667, 0.417], ["Si", 1.0, 0.5, 0.3759], ["Si", 0.1667, 0.8333, 0.3759], ["Si", 0.0, 0.0, 0.3759], ["Si", 0.1667, 0.3333, 0.3759], ["Si", 0.3333, 0.6667, 0.3759], ["Si", 0.3333, 0.1667, 0.3759], ["Si", 0.5, 0.5, 0.3759], ["Si", 0.6667, 0.8333, 0.3759], ["Si", 0.5, 1.0, 0.3759], ["Si", 0.6667, 0.3333, 0.3759], ["Si", 0.8333, 0.6667, 0.3759], ["Si", 0.8333, 0.1667, 0.3759], ["C", 0.1667, 0.6667, 0.3622], ["C", 0.3333, 0.0, 0.3622], ["C", 0.1667, 0.1667, 0.3622], ["C", 0.3333, 0.5, 0.3622], ["C", 0.5, 0.8333, 0.3622], ["C", 0.5, 0.3333, 0.3622], ["C", 0.6667, 0.6667, 0.3622], ["C", 0.8333, 0.0, 0.3622], ["C", 0.6667, 0.1667, 0.3622], ["C", 0.8333, 0.5, 0.3622], ["C", 0.0, 0.8333, 0.3622], ["C", 0.0, 0.3333, 0.3622], ["H", 0.1667, 0.6667, 0.339], ["H", 0.3333, 0.0, 0.339], ["H", 0.1667, 0.1667, 0.339], ["H", 0.3333, 0.5, 0.339], ["H", 0.5, 0.8333, 0.339], ["H", 0.5, 0.3333, 0.339], ["H", 0.6667, 0.6667, 0.339], ["H", 0.8333, 0.0, 0.339], ["H", 0.6667, 0.1667, 0.339], ["H", 0.8333, 0.5, 0.339], ["H", 0.0, 0.8333, 0.339], ["H", 0.0, 0.3333, 0.339], ["Si", 0.9978, 0.4995, 0.0023], ["Si", 0.1601, 0.8306, 0.9999], ["Si", 0.0, 0.9995, 0.9996], ["Si", 0.164, 0.3309, 0.0005], ["Si", 0.3324, 0.6694, 0.0011], ["Si", 0.3316, 0.1683, 0.9997], ["Si", 0.4998, 0.501, 0.0005], ["Si", 0.6615, 0.8305, 0.9994], ["Si", 0.5, 0.9984, 0.0004], ["Si", 0.6617, 0.3296, 0.0011], ["Si", 0.828, 0.6667, 0.9997], ["Si", 0.8336, 0.1681, 0.001], ["C", 0.1647, 0.6679, 0.0147], ["C", 0.3309, 0.9992, 0.012], ["C", 0.1654, 0.1656, 0.0142], ["C", 0.3312, 0.4997, 0.0131], ["C", 0.4994, 0.8338, 0.0144], ["C", 0.497, 0.3326, 0.0138], ["C", 0.6646, 0.6673, 0.0142], ["C", 0.8314, 0.9987, 0.0125], ["C", 0.6653, 0.1652, 0.0144], ["C", 0.829, 0.4994, 0.0133], ["C", 0.9961, 0.8317, 0.0136], ["C", 0.9993, 0.333, 0.0143], ["Si", 0.1666, 0.6674, 0.0551], ["Si", 0.3327, 0.9998, 0.0541], ["Si", 0.1665, 0.1663, 0.0547], ["Si", 0.333, 0.4999, 0.0545], ["Si", 0.5003, 0.8336, 0.0549], ["Si", 0.4992, 0.3331, 0.0547], ["Si", 0.6665, 0.6671, 0.0547], ["Si", 0.8329, 0.9994, 0.0542], ["Si", 0.6664, 0.1661, 0.055], ["Si", 0.8323, 0.5002, 0.0546], ["Si", 0.9992, 0.833, 0.0545], ["Si", 0.0001, 0.3331, 0.0551], ["C", 0.1667, 0.5, 0.0681], ["C", 0.3333, 0.8333, 0.0681], ["C", 0.1667, 1.0, 0.0681], ["C", 0.3333, 0.3333, 0.0681], ["C", 0.5, 0.6667, 0.0681], ["C", 0.5, 0.1667, 0.0681], ["C", 0.6667, 0.5, 0.0681], ["C", 0.8333, 0.8333, 0.0681], ["C", 0.6667, 1.0, 0.0681], ["C", 0.8333, 0.3333, 0.0681], ["C", 0.0, 0.6667, 0.0681], ["C", 0.0, 0.1667, 0.0681], ["Si", 0.1667, 0.5, 0.1092], ["Si", 0.3333, 0.8333, 0.1092], ["Si", 0.1667, 1.0, 0.1092], ["Si", 0.3333, 0.3333, 0.1092], ["Si", 0.5, 0.6667, 0.1092], ["Si", 0.5, 0.1667, 0.1092], ["Si", 0.6667, 0.5, 0.1092], ["Si", 0.8333, 0.8333, 0.1092], ["Si", 0.6667, 1.0, 0.1092], ["Si", 0.8333, 0.3333, 0.1092], ["Si", 0.0, 0.6667, 0.1092], ["Si", 0.0, 0.1667, 0.1092], ["C", 0.1667, 0.6667, 0.1229], ["C", 0.3333, 0.0, 0.1229], ["C", 0.1667, 0.1667, 0.1229], ["C", 0.3333, 0.5, 0.1229], ["C", 0.5, 0.8333, 0.1229], ["C", 0.5, 0.3333, 0.1229], ["C", 0.6667, 0.6667, 0.1229], ["C", 0.8333, 0.0, 0.1229], ["C", 0.6667, 0.1667, 0.1229], ["C", 0.8333, 0.5, 0.1229], ["C", 0.0, 0.8333, 0.1229], ["C", 0.0, 0.3333, 0.1229], ["Si", 0.1667, 0.6667, 0.1638], ["Si", 0.3333, 0.0, 0.1638], ["Si", 0.1667, 0.1667, 0.1638], ["Si", 0.3333, 0.5, 0.1638], ["Si", 0.5, 0.8333, 0.1638], ["Si", 0.5, 0.3333, 0.1638], ["Si", 0.6667, 0.6667, 0.1638], ["Si", 0.8333, 0.0, 0.1638], ["Si", 0.6667, 0.1667, 0.1638], ["Si", 0.8333, 0.5, 0.1638], ["Si", 0.0, 0.8333, 0.1638], ["Si", 0.0, 0.3333, 0.1638], ["C", 1.0, 0.5, 0.1774], ["C", 0.1667, 0.8333, 0.1774], ["C", 0.0, 0.0, 0.1774], ["C", 0.1667, 0.3333, 0.1774], ["C", 0.3333, 0.6667, 0.1774], ["C", 0.3333, 0.1667, 0.1774], ["C", 0.5, 0.5, 0.1774], ["C", 0.6667, 0.8333, 0.1774], ["C", 0.5, 1.0, 0.1774], ["C", 0.6667, 0.3333, 0.1774], ["C", 0.8333, 0.6667, 0.1774], ["C", 0.8333, 0.1667, 0.1774], ["Si", 1.0, 0.5, 0.2184], ["Si", 0.1667, 0.8333, 0.2184], ["Si", 0.0, 0.0, 0.2184], ["Si", 0.1667, 0.3333, 0.2184], ["Si", 0.3333, 0.6667, 0.2184], ["Si", 0.3333, 0.1667, 0.2184], ["Si", 0.5, 0.5, 0.2184], ["Si", 0.6667, 0.8333, 0.2184], ["Si", 0.5, 1.0, 0.2184], ["Si", 0.6667, 0.3333, 0.2184], ["Si", 0.8333, 0.6667, 0.2184], ["Si", 0.8333, 0.1667, 0.2184], ["C", 0.1667, 0.6667, 0.2321], ["C", 0.3333, 0.0, 0.2321], ["C", 0.1667, 0.1667, 0.2321], ["C", 0.3333, 0.5, 0.2321], ["C", 0.5, 0.8333, 0.2321], ["C", 0.5, 0.3333, 0.2321], ["C", 0.6667, 0.6667, 0.2321], ["C", 0.8333, 0.0, 0.2321], ["C", 0.6667, 0.1667, 0.2321], ["C", 0.8333, 0.5, 0.2321], ["C", 0.0, 0.8333, 0.2321], ["C", 0.0, 0.3333, 0.2321], ["H", 0.1667, 0.6667, 0.2553], ["H", 0.3333, 0.0, 0.2553], ["H", 0.1667, 0.1667, 0.2553], ["H", 0.3333, 0.5, 0.2553], ["H", 0.5, 0.8333, 0.2553], ["H", 0.5, 0.3333, 0.2553], ["H", 0.6667, 0.6667, 0.2553], ["H", 0.8333, 0.0, 0.2553], ["H", 0.6667, 0.1667, 0.2553], ["H", 0.8333, 0.5, 0.2553], ["H", 0.0, 0.8333, 0.2553], ["H", 0.0, 0.3333, 0.2553], ["O", 0.1817, 0.4772, 0.6783], ["Ta", 0.7244, 0.4213, 0.8817], ["Ta", 0.1553, 0.6473, 0.9427], ["O", 0.5157, 0.0001, 0.9646], ["Ta", 0.9508, 0.7698, 0.8418], ["O", 0.6765, 0.8632, 0.6316], ["O", 0.1965, 0.2783, 0.9057], ["O", 0.0883, 0.6557, 0.7603], ["N", 0.5513, 0.9179, 0.7684], ["Ta", 0.6444, 0.6308, 0.935], ["N", 0.764, 0.3105, 0.91], ["O", 0.4403, 0.5541, 0.8473], ["O", 0.6705, 0.3581, 0.6313], ["O", 0.987, 0.9554, 0.8505], ["O", 0.9693, 0.7218, 0.8038], ["Ta", 0.4837, 0.8246, 0.9347], ["O", 0.2291, 0.4271, 0.7345], ["Ta", 0.6609, 0.0113, 0.6536], ["O", 0.5484, 0.8573, 0.8681], ["O", 0.1406, 0.7392, 0.6872], ["N", 0.1641, 0.3328, 0.6316], ["Ta", 0.0511, 0.2785, 0.7592], ["O", 0.3541, 0.2345, 0.7349], ["Ta", 0.193, 0.0223, 0.7436], ["O", 0.0796, 0.1311, 0.7463], ["O", 0.9981, 0.4744, 0.6297], ["O", 0.6404, 0.8139, 0.9639], ["O", 0.2202, 0.9976, 0.781], ["O", 0.9399, 0.4552, 0.6866], ["Dy", 0.2879, 0.8206, 0.7804], ["O", 0.0268, 0.6914, 0.9154], ["Ta", 0.0848, 0.1388, 0.8746], ["O", 0.002, 0.0047, 0.6286], ["O", 0.0108, 0.1857, 0.6756], ["O", 0.8555, 0.6806, 0.6857], ["O", 0.1368, 0.8128, 0.9638], ["Dy", 0.6919, 0.0954, 0.8704], ["O", 0.3431, 0.6563, 0.63], ["O", 0.355, 0.848, 0.8245], ["O", 0.3021, 0.2896, 0.6789], ["O", 0.6538, 0.1538, 0.7344], ["Ta", 0.6944, 0.1884, 0.9417], ["Ta", 0.7771, 0.3233, 0.7113], ["N", 0.0167, 0.0014, 0.9624], ["Ta", 0.1764, 0.1738, 0.9405], ["O", 0.6242, 0.0136, 0.9176], ["Ta", 0.3266, 0.4237, 0.8183], ["Ta", 0.0895, 0.6049, 0.8809], ["O", 0.6102, 0.2256, 0.7908], ["O", 0.2998, 0.1603, 0.63], ["O", 0.233, 0.6059, 0.8584], ["O", 0.1086, 0.9806, 0.6814], ["Ta", 0.9959, 0.852, 0.9328], ["O", 0.7431, 0.685, 0.7739], ["Ta", 0.4184, 0.7325, 0.8417], ["Dy", 0.5411, 0.6918, 0.7647], ["N", 0.331, 0.6886, 0.9644], ["Ta", 0.3305, 0.501, 0.6516], ["O", 0.6322, 0.4865, 0.9103], ["Ta", 0.6787, 0.0986, 0.7879], ["Dy", 0.5641, 0.3506, 0.7607], ["O", 0.1595, 0.3716, 0.7927], ["Ta", 0.3649, 0.4008, 0.7144], ["O", 0.4513, 0.3976, 0.7963], ["O", 0.7921, 0.6209, 0.8603], ["O", 0.6354, 0.3644, 0.7003], ["O", 0.1474, 0.8257, 0.6302], ["O", 0.6078, 0.262, 0.8615], ["N", 0.3304, 0.958, 0.7327], ["O", 0.9185, 0.4672, 0.8652], ["O", 0.6503, 0.3081, 0.9659], ["N", 0.5197, 0.0126, 0.6327], ["O", 0.9594, 0.3564, 0.7354], ["Ta", 0.1435, 0.1383, 0.656], ["O", 0.3161, 0.7929, 0.9153], ["O", 0.9217, 0.1485, 0.8778], ["O", 0.4694, 0.5525, 0.684], ["O", 0.5256, 0.5159, 0.7377], ["O", 0.3278, 0.1786, 0.9635], ["O", 0.1194, 0.51, 0.9133], ["O", 0.7735, 0.2002, 0.6789], ["O", 0.0084, 0.5077, 0.9672], ["Ta", 0.0282, 0.7858, 0.6656], ["N", 0.1066, 0.0117, 0.9085], ["O", 0.4928, 0.4996, 0.6297], ["O", 0.2093, 0.2613, 0.8446], ["O", 0.8757, 0.1668, 0.7789], ["O", 0.8362, 0.1825, 0.9652], ["O", 0.5152, 0.6814, 0.9176], ["O", 0.3842, 0.7265, 0.7329], ["O", 0.5695, 0.9266, 0.69], ["O", 0.8185, 0.6753, 0.9639], ["O", 0.104, 0.7759, 0.8613], ["Dy", 0.1451, 0.5882, 0.7175], ["O", 0.8539, 0.6763, 0.6313], ["O", 0.0054, 0.8447, 0.74], ["Ta", 0.9801, 0.3365, 0.6592], ["Ta", 0.9078, 0.6748, 0.7622], ["O", 0.1579, 0.3113, 0.9651], ["O", 0.8405, 0.1733, 0.6296], ["O", 0.3921, 0.637, 0.8009], ["O", 0.5165, 0.5098, 0.9653], ["Dy", 0.6714, 0.5142, 0.6616], ["Ta", 0.4936, 0.9383, 0.7272], ["O", 0.8135, 0.7907, 0.9167], ["O", 0.6884, 0.0509, 0.8253], ["O", 0.8001, 0.4824, 0.7462]]}, "structure_after_r2scan": {"lattice_angstrom": [[9.228, 5.328, 0.0], [-9.228, 5.328, 0.0], [0.0, 0.0, 46.11]], "sites_fractional": [["Si", 0.0004, 0.498, 0.5939], ["Si", 0.1659, 0.8343, 0.5948], ["Si", 0.0009, 0.0005, 0.5931], ["Si", 0.167, 0.3337, 0.5932], ["Si", 0.3363, 0.6684, 0.5936], ["Si", 0.3305, 0.167, 0.5945], ["Si", 0.5015, 0.5004, 0.5931], ["Si", 0.6693, 0.8385, 0.5953], ["Si", 0.5032, 0.0049, 0.5954], ["Si", 0.669, 0.339, 0.5962], ["Si", 0.8409, 0.6702, 0.5951], ["Si", 0.8361, 0.1705, 0.5928], ["C", 0.1681, 0.6674, 0.5816], ["C", 0.3343, 0.0012, 0.5818], ["C", 0.1662, 0.1676, 0.5798], ["C", 0.335, 0.5013, 0.58], ["C", 0.5018, 0.836, 0.5813], ["C", 0.4998, 0.333, 0.5811], ["C", 0.6703, 0.67, 0.5822], ["C", 0.8344, 0.0018, 0.5805], ["C", 0.6689, 0.1715, 0.5811], ["C", 0.8363, 0.5024, 0.5809], ["C", 0.0017, 0.8354, 0.5801], ["C", 0.0019, 0.3343, 0.5797], ["Si", 0.1667, 0.6668, 0.5401], ["Si", 0.3336, 0.0002, 0.5403], ["Si", 0.1665, 0.1668, 0.5394], ["Si", 0.3334, 0.4999, 0.5394], ["Si", 0.5004, 0.8339, 0.5401], ["Si", 0.4999, 0.3328, 0.5401], ["Si", 0.6676, 0.6676, 0.5403], ["Si", 0.8332, 1.0, 0.5396], ["Si", 0.6668, 0.1679, 0.5401], ["Si", 0.8337, 0.5002, 0.5401], ["Si", 0.0002, 0.8334, 0.5396], ["Si", 0.0001, 0.3332, 0.5392], ["C", 0.1667, 0.5, 0.5262], ["C", 0.3333, 0.8333, 0.5262], ["C", 0.1667, 1.0, 0.5262], ["C", 0.3333, 0.3333, 0.5262], ["C", 0.5, 0.6667, 0.5262], ["C", 0.5, 0.1667, 0.5262], ["C", 0.6667, 0.5, 0.5262], ["C", 0.8333, 0.8333, 0.5262], ["C", 0.6667, 1.0, 0.5262], ["C", 0.8333, 0.3333, 0.5262], ["C", 0.0, 0.6667, 0.5262], ["C", 0.0, 0.1667, 0.5262], ["Si", 0.1667, 0.5, 0.4851], ["Si", 0.3333, 0.8333, 0.4851], ["Si", 0.1667, 1.0, 0.4851], ["Si", 0.3333, 0.3333, 0.4851], ["Si", 0.5, 0.6667, 0.4851], ["Si", 0.5, 0.1667, 0.4851], ["Si", 0.6667, 0.5, 0.4851], ["Si", 0.8333, 0.8333, 0.4851], ["Si", 0.6667, 1.0, 0.4851], ["Si", 0.8333, 0.3333, 0.4851], ["Si", 0.0, 0.6667, 0.4851], ["Si", 0.0, 0.1667, 0.4851], ["C", 0.1667, 0.6667, 0.4714], ["C", 0.3333, 0.0, 0.4714], ["C", 0.1667, 0.1667, 0.4714], ["C", 0.3333, 0.5, 0.4714], ["C", 0.5, 0.8333, 0.4714], ["C", 0.5, 0.3333, 0.4714], ["C", 0.6667, 0.6667, 0.4714], ["C", 0.8333, 0.0, 0.4714], ["C", 0.6667, 0.1667, 0.4714], ["C", 0.8333, 0.5, 0.4714], ["C", 0.0, 0.8333, 0.4714], ["C", 0.0, 0.3333, 0.4714], ["Si", 0.1667, 0.6667, 0.4305], ["Si", 0.3333, 0.0, 0.4305], ["Si", 0.1667, 0.1667, 0.4305], ["Si", 0.3333, 0.5, 0.4305], ["Si", 0.5, 0.8333, 0.4305], ["Si", 0.5, 0.3333, 0.4305], ["Si", 0.6667, 0.6667, 0.4305], ["Si", 0.8333, 0.0, 0.4305], ["Si", 0.6667, 0.1667, 0.4305], ["Si", 0.8333, 0.5, 0.4305], ["Si", 0.0, 0.8333, 0.4305], ["Si", 0.0, 0.3333, 0.4305], ["C", 1.0, 0.5, 0.417], ["C", 0.1667, 0.8333, 0.417], ["C", 0.0, 0.0, 0.417], ["C", 0.1667, 0.3333, 0.417], ["C", 0.3333, 0.6667, 0.417], ["C", 0.3333, 0.1667, 0.417], ["C", 0.5, 0.5, 0.417], ["C", 0.6667, 0.8333, 0.417], ["C", 0.5, 1.0, 0.417], ["C", 0.6667, 0.3333, 0.417], ["C", 0.8333, 0.6667, 0.417], ["C", 0.8333, 0.1667, 0.417], ["Si", 1.0, 0.5, 0.3759], ["Si", 0.1667, 0.8333, 0.3759], ["Si", 0.0, 0.0, 0.3759], ["Si", 0.1667, 0.3333, 0.3759], ["Si", 0.3333, 0.6667, 0.3759], ["Si", 0.3333, 0.1667, 0.3759], ["Si", 0.5, 0.5, 0.3759], ["Si", 0.6667, 0.8333, 0.3759], ["Si", 0.5, 1.0, 0.3759], ["Si", 0.6667, 0.3333, 0.3759], ["Si", 0.8333, 0.6667, 0.3759], ["Si", 0.8333, 0.1667, 0.3759], ["C", 0.1667, 0.6667, 0.3622], ["C", 0.3333, 0.0, 0.3622], ["C", 0.1667, 0.1667, 0.3622], ["C", 0.3333, 0.5, 0.3622], ["C", 0.5, 0.8333, 0.3622], ["C", 0.5, 0.3333, 0.3622], ["C", 0.6667, 0.6667, 0.3622], ["C", 0.8333, 0.0, 0.3622], ["C", 0.6667, 0.1667, 0.3622], ["C", 0.8333, 0.5, 0.3622], ["C", 0.0, 0.8333, 0.3622], ["C", 0.0, 0.3333, 0.3622], ["H", 0.1667, 0.6667, 0.339], ["H", 0.3333, 0.0, 0.339], ["H", 0.1667, 0.1667, 0.339], ["H", 0.3333, 0.5, 0.339], ["H", 0.5, 0.8333, 0.339], ["H", 0.5, 0.3333, 0.339], ["H", 0.6667, 0.6667, 0.339], ["H", 0.8333, 0.0, 0.339], ["H", 0.6667, 0.1667, 0.339], ["H", 0.8333, 0.5, 0.339], ["H", 0.0, 0.8333, 0.339], ["H", 0.0, 0.3333, 0.339], ["Si", 0.9973, 0.4972, 0.0022], ["Si", 0.1604, 0.8291, 0.9999], ["Si", 0.0003, 0.998, 0.9993], ["Si", 0.1642, 0.3295, 0.0004], ["Si", 0.3325, 0.6674, 0.001], ["Si", 0.3325, 0.1672, 0.9993], ["Si", 0.5007, 0.4993, 0.0], ["Si", 0.6617, 0.8287, 0.9992], ["Si", 0.4999, 0.9964, 0.0001], ["Si", 0.6621, 0.3273, 0.0004], ["Si", 0.8283, 0.6646, 0.9995], ["Si", 0.8339, 0.166, 0.0006], ["C", 0.1644, 0.6659, 0.0145], ["C", 0.3312, 0.998, 0.0117], ["C", 0.1659, 0.1644, 0.014], ["C", 0.332, 0.4982, 0.0128], ["C", 0.4995, 0.8322, 0.0143], ["C", 0.498, 0.3313, 0.0134], ["C", 0.6649, 0.6657, 0.0139], ["C", 0.8317, 0.9972, 0.0122], ["C", 0.6656, 0.1635, 0.0141], ["C", 0.829, 0.4974, 0.0131], ["C", 0.9963, 0.8302, 0.0134], ["C", 0.9993, 0.3312, 0.0142], ["Si", 0.1664, 0.667, 0.055], ["Si", 0.3327, 0.9996, 0.054], ["Si", 0.1666, 0.1661, 0.0546], ["Si", 0.3332, 0.4996, 0.0543], ["Si", 0.5003, 0.8333, 0.0548], ["Si", 0.4994, 0.3329, 0.0545], ["Si", 0.6665, 0.6668, 0.0546], ["Si", 0.8329, 0.9991, 0.0541], ["Si", 0.6665, 0.1658, 0.0548], ["Si", 0.8321, 0.4997, 0.0545], ["Si", 0.9991, 0.8327, 0.0544], ["Si", 1.0, 0.3327, 0.055], ["C", 0.1667, 0.5, 0.0681], ["C", 0.3333, 0.8333, 0.0681], ["C", 0.1667, 1.0, 0.0681], ["C", 0.3333, 0.3333, 0.0681], ["C", 0.5, 0.6667, 0.0681], ["C", 0.5, 0.1667, 0.0681], ["C", 0.6667, 0.5, 0.0681], ["C", 0.8333, 0.8333, 0.0681], ["C", 0.6667, 1.0, 0.0681], ["C", 0.8333, 0.3333, 0.0681], ["C", 0.0, 0.6667, 0.0681], ["C", 0.0, 0.1667, 0.0681], ["Si", 0.1667, 0.5, 0.1092], ["Si", 0.3333, 0.8333, 0.1092], ["Si", 0.1667, 1.0, 0.1092], ["Si", 0.3333, 0.3333, 0.1092], ["Si", 0.5, 0.6667, 0.1092], ["Si", 0.5, 0.1667, 0.1092], ["Si", 0.6667, 0.5, 0.1092], ["Si", 0.8333, 0.8333, 0.1092], ["Si", 0.6667, 1.0, 0.1092], ["Si", 0.8333, 0.3333, 0.1092], ["Si", 0.0, 0.6667, 0.1092], ["Si", 0.0, 0.1667, 0.1092], ["C", 0.1667, 0.6667, 0.1229], ["C", 0.3333, 0.0, 0.1229], ["C", 0.1667, 0.1667, 0.1229], ["C", 0.3333, 0.5, 0.1229], ["C", 0.5, 0.8333, 0.1229], ["C", 0.5, 0.3333, 0.1229], ["C", 0.6667, 0.6667, 0.1229], ["C", 0.8333, 0.0, 0.1229], ["C", 0.6667, 0.1667, 0.1229], ["C", 0.8333, 0.5, 0.1229], ["C", 0.0, 0.8333, 0.1229], ["C", 0.0, 0.3333, 0.1229], ["Si", 0.1667, 0.6667, 0.1638], ["Si", 0.3333, 0.0, 0.1638], ["Si", 0.1667, 0.1667, 0.1638], ["Si", 0.3333, 0.5, 0.1638], ["Si", 0.5, 0.8333, 0.1638], ["Si", 0.5, 0.3333, 0.1638], ["Si", 0.6667, 0.6667, 0.1638], ["Si", 0.8333, 0.0, 0.1638], ["Si", 0.6667, 0.1667, 0.1638], ["Si", 0.8333, 0.5, 0.1638], ["Si", 0.0, 0.8333, 0.1638], ["Si", 0.0, 0.3333, 0.1638], ["C", 1.0, 0.5, 0.1774], ["C", 0.1667, 0.8333, 0.1774], ["C", 0.0, 0.0, 0.1774], ["C", 0.1667, 0.3333, 0.1774], ["C", 0.3333, 0.6667, 0.1774], ["C", 0.3333, 0.1667, 0.1774], ["C", 0.5, 0.5, 0.1774], ["C", 0.6667, 0.8333, 0.1774], ["C", 0.5, 1.0, 0.1774], ["C", 0.6667, 0.3333, 0.1774], ["C", 0.8333, 0.6667, 0.1774], ["C", 0.8333, 0.1667, 0.1774], ["Si", 1.0, 0.5, 0.2184], ["Si", 0.1667, 0.8333, 0.2184], ["Si", 0.0, 0.0, 0.2184], ["Si", 0.1667, 0.3333, 0.2184], ["Si", 0.3333, 0.6667, 0.2184], ["Si", 0.3333, 0.1667, 0.2184], ["Si", 0.5, 0.5, 0.2184], ["Si", 0.6667, 0.8333, 0.2184], ["Si", 0.5, 1.0, 0.2184], ["Si", 0.6667, 0.3333, 0.2184], ["Si", 0.8333, 0.6667, 0.2184], ["Si", 0.8333, 0.1667, 0.2184], ["C", 0.1667, 0.6667, 0.2321], ["C", 0.3333, 0.0, 0.2321], ["C", 0.1667, 0.1667, 0.2321], ["C", 0.3333, 0.5, 0.2321], ["C", 0.5, 0.8333, 0.2321], ["C", 0.5, 0.3333, 0.2321], ["C", 0.6667, 0.6667, 0.2321], ["C", 0.8333, 0.0, 0.2321], ["C", 0.6667, 0.1667, 0.2321], ["C", 0.8333, 0.5, 0.2321], ["C", 0.0, 0.8333, 0.2321], ["C", 0.0, 0.3333, 0.2321], ["H", 0.1667, 0.6667, 0.2553], ["H", 0.3333, 0.0, 0.2553], ["H", 0.1667, 0.1667, 0.2553], ["H", 0.3333, 0.5, 0.2553], ["H", 0.5, 0.8333, 0.2553], ["H", 0.5, 0.3333, 0.2553], ["H", 0.6667, 0.6667, 0.2553], ["H", 0.8333, 0.0, 0.2553], ["H", 0.6667, 0.1667, 0.2553], ["H", 0.8333, 0.5, 0.2553], ["H", 0.0, 0.8333, 0.2553], ["H", 0.0, 0.3333, 0.2553], ["O", 0.1845, 0.4824, 0.6777], ["Ta", 0.7311, 0.413, 0.8811], ["Ta", 0.1532, 0.6403, 0.943], ["O", 0.5156, 0.9956, 0.9642], ["Ta", 0.9527, 0.7609, 0.8416], ["O", 0.6798, 0.8649, 0.6311], ["O", 0.1948, 0.2703, 0.9055], ["O", 0.0992, 0.6693, 0.7593], ["N", 0.5437, 0.9192, 0.7679], ["Ta", 0.6479, 0.6249, 0.9343], ["N", 0.7699, 0.3028, 0.9098], ["O", 0.4356, 0.5242, 0.8475], ["O", 0.6717, 0.3595, 0.6307], ["O", 0.9855, 0.9431, 0.8515], ["O", 0.9766, 0.7294, 0.8026], ["Ta", 0.4848, 0.8186, 0.935], ["O", 0.238, 0.4334, 0.7336], ["Ta", 0.6687, 0.0157, 0.6527], ["O", 0.5648, 0.8433, 0.8637], ["O", 0.1409, 0.7387, 0.6854], ["N", 0.1669, 0.3343, 0.6312], ["Ta", 0.0581, 0.2758, 0.7565], ["O", 0.3614, 0.2312, 0.7301], ["Ta", 0.1915, 0.0222, 0.737], ["O", 0.0853, 0.1372, 0.7385], ["O", 0.9978, 0.4738, 0.6293], ["O", 0.6418, 0.812, 0.9636], ["O", 0.2173, 0.0118, 0.7757], ["O", 0.9472, 0.4632, 0.6868], ["Dy", 0.2847, 0.8468, 0.7804], ["O", 0.0352, 0.6918, 0.9149], ["Ta", 0.0863, 0.129, 0.8743], ["O", 0.0069, 0.0042, 0.6289], ["O", 0.0132, 0.1869, 0.6746], ["O", 0.8584, 0.6899, 0.6845], ["O", 0.138, 0.8101, 0.9636], ["Dy", 0.6962, 0.0835, 0.8691], ["O", 0.3443, 0.654, 0.6296], ["O", 0.359, 0.8171, 0.8218], ["O", 0.3072, 0.3037, 0.677], ["O", 0.6527, 0.1603, 0.7339], ["Ta", 0.6952, 0.1818, 0.9415], ["Ta", 0.7852, 0.3306, 0.7106], ["N", 0.0176, 0.9994, 0.9619], ["Ta", 0.1758, 0.1723, 0.941], ["O", 0.6194, 0.0063, 0.9164], ["Ta", 0.333, 0.3986, 0.8167], ["Ta", 0.0986, 0.601, 0.8807], ["O", 0.6332, 0.2323, 0.7905], ["O", 0.303, 0.1627, 0.6295], ["O", 0.2401, 0.5949, 0.8593], ["O", 0.1226, 0.9896, 0.6822], ["Ta", 0.9995, 0.8482, 0.9329], ["O", 0.7596, 0.7121, 0.7712], ["Ta", 0.4249, 0.7072, 0.8404], ["Dy", 0.5501, 0.7008, 0.7628], ["N", 0.3314, 0.686, 0.9642], ["Ta", 0.3345, 0.5014, 0.6517], ["O", 0.6386, 0.4823, 0.9096], ["Ta", 0.6897, 0.0976, 0.7864], ["Dy", 0.5645, 0.3308, 0.758], ["O", 0.1684, 0.3543, 0.7909], ["Ta", 0.3758, 0.4076, 0.7141], ["O", 0.4509, 0.3577, 0.7963], ["O", 0.7937, 0.6063, 0.8587], ["O", 0.644, 0.3727, 0.6998], ["O", 0.1504, 0.8292, 0.6298], ["O", 0.6168, 0.2546, 0.8605], ["N", 0.3276, 0.9508, 0.7299], ["O", 0.9271, 0.4605, 0.8654], ["O", 0.6513, 0.3036, 0.9651], ["N", 0.5264, 0.0152, 0.6322], ["O", 0.9679, 0.3635, 0.7354], ["Ta", 0.1495, 0.143, 0.6555], ["O", 0.3183, 0.7817, 0.9143], ["O", 0.9238, 0.1413, 0.8763], ["O", 0.4784, 0.5584, 0.6841], ["O", 0.5298, 0.5095, 0.7397], ["O", 0.3297, 0.1773, 0.963], ["O", 0.1178, 0.5034, 0.914], ["O", 0.7811, 0.2102, 0.6782], ["O", 0.005, 0.5011, 0.9669], ["Ta", 0.0322, 0.7925, 0.6648], ["N", 0.1104, 0.0059, 0.9084], ["O", 0.4953, 0.5012, 0.6292], ["O", 0.2096, 0.2383, 0.8436], ["O", 0.879, 0.1483, 0.774], ["O", 0.8376, 0.1762, 0.9646], ["O", 0.5205, 0.6792, 0.917], ["O", 0.4005, 0.7292, 0.729], ["O", 0.5843, 0.9379, 0.6899], ["O", 0.8198, 0.6713, 0.9636], ["O", 0.1098, 0.7658, 0.8593], ["Dy", 0.1559, 0.5979, 0.7173], ["O", 0.8553, 0.6766, 0.6306], ["O", 0.0081, 0.841, 0.7359], ["Ta", 0.9864, 0.3417, 0.659], ["Ta", 0.9126, 0.6816, 0.7611], ["O", 0.158, 0.311, 0.9649], ["O", 0.8446, 0.1747, 0.6291], ["O", 0.4165, 0.614, 0.8005], ["O", 0.5179, 0.5062, 0.9647], ["Dy", 0.6752, 0.5174, 0.6606], ["Ta", 0.4969, 0.9393, 0.726], ["O", 0.8179, 0.784, 0.9159], ["O", 0.7043, 0.0521, 0.8236], ["O", 0.8034, 0.4887, 0.7463]]}, "definitions": "The barrier for holes is the channel's valence edge less the insulator's, and that for electrons is the insulator's conduction edge less the channel's. By our own rule, the glass's valence edge passes over one filled level for every 20 anions, which in oxides usually puts it 0.2 to 0.7 eV under the highest, and with nitrogen can put it further. Its conduction edge passes over up to as many empty levels that are spread over fewer than ten atoms.", "run_times": ["r²SCAN and HSE06 on the channel's crystal in our DFT code (8 atoms): 8 s on 16 vCPUs (Intel Xeon).", "melt, quench and vibrations of the glass with PET-MAD, 6 runs (99 atoms): 1,376 to 2,006 s each on 4 vCPUs (AMD EPYC).", "r²SCAN relaxation of the glass in our DFT code, 6 runs (99 atoms): 185 to 943 s each on 16 vCPUs (Intel Xeon).", "levels of the glass in our DFT code, once with HSE06 and twice with dielectric-dependent PBE0, 6 runs (99 atoms): 320 to 649 s each on 16 vCPUs (Intel Xeon).", "melt and quench of the insulator on the channel with PET-MAD, 10 runs (275 atoms): 1,006 to 1,798 s each on 16 vCPUs (AMD EPYC).", "r²SCAN relaxation of the stack in our DFT code, 10 runs (371 atoms): 267 to 948 s each on 16 vCPUs (AMD EPYC, Intel Xeon)."]}